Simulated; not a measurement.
{"formula": "PdRhF6", "space_group": "P2_1/c", "property": "electronic permittivity and Born charges", "method": {"name": "HSE06 perturbation theory, with the ions held, on the structure from r²SCAN, in its magnetic order", "program": "dft", "known_error": "In our tests of HSE06 on 15 magnetic insulators, beside four in which it gave no value or didn't finish, the electronic permittivity was typically 6% from the measured one, and no crystal's mean error was much over 10%, except in two compounds of Eu, whose values were 20 and 51% too high, but no tested crystal had a moment on a 4d or 5d metal."}, "notes": ["The indices and the reflectance, at normal incidence, hold well below the gap and above the vibrations, and the polarisability is by Clausius and Mossotti's relation. A single permittivity is a mean over directions, and the single index and the reflectance follow from the mean electronic permittivity. The principal indices are listed lowest first, and the birefringence is their spread.", "Tensors have x along a and y in the plane of a and b, and a Born tensor is that of the atom at its site's listed position, with a row for each direction of the field. An element's sites are numbered in the structure's order.", "The structure's stability wasn't tested in HSE06.", "The remaining notes are on the crystal's structure and ground state.", "r²SCAN can choose the wrong magnetic order, or give one to a crystal that really has none."], "caution": "Some of these results are doubtful; see the notes after them.", "values": {"electronic_permittivity": 4.83, "refractive_index": 2.2, "principal_refractive_indices": [2.073, 2.213, 2.3], "birefringence": 0.226, "reflectance_below_the_gap": 0.14, "electronic_polarisability_Å3_per_formula_unit": 13.4, "electronic_permittivity_tensor": [[4.9, 0, -0.01], [0, 5.29, 0], [-0.01, 0, 4.3]], "born_charges_e": [{"site": "Pd", "mean": 3.68, "tensor": [[3.62, 0.27, -0.46], [-0.43, 4.0, 0.09], [0.21, 0.17, 3.44]]}, {"site": "Rh", "mean": 2.5, "tensor": [[2.18, 0.58, 1.01], [-0.86, 2.29, -0.18], [-1.0, -0.49, 3.04]]}, {"site": "F1", "mean": -0.99, "tensor": [[-1.29, 0.94, -0.15], [1.14, -1.36, 0.16], [-0.03, -0.03, -0.33]]}, {"site": "F2", "mean": -0.96, "tensor": [[-1.15, -1.14, -0.17], [-0.91, -1.41, -0.16], [0.02, 0, -0.33]]}, {"site": "F3", "mean": -1.14, "tensor": [[-0.45, -0.01, 0.04], [0, -0.38, 0.02], [0.41, 0.16, -2.58]]}]}, "structure": {"cell": {"a": 4.931, "b": 5.336, "c": 9.026, "beta": 122.28}, "sites": [["Pd", "2a", 0, 0, 0], ["Rh", "2d", 0.5, 0, 0.5], ["F", "4e", 0.0988, 0.1765, 0.4271], ["F", "4e", 0.2634, 0.6838, 0.4243], ["F", "4e", 0.4136, 0.0509, 0.2642]], "relaxed_in": "r²SCAN", "starting_structure": "a calculated one from the Alexandria database"}, "ground_state": {"method": "r²SCAN", "program": "dft", "energy_above_hull_meV_per_atom": 25, "magnetic_order": "antiferromagnetic"}, "notes_on_the_results": {"notes": ["For one entry of the Born tensor of the site Rh, r²SCAN gives 0.19 e and HSE06 gives 2.29 e. So large a difference is rare in our runs, and either calculation's Born charges may be far off, as may any figure that rests on them.", "Where the gap without exact exchange is narrow or closed, as it is here, HSE06's electronic permittivity can be far off.", "The remaining notes are on the crystal's structure and ground state.", "Another structure of this formula, one built by analogy with a form of NiRhF₆, in space group R-3, lies 10 meV per atom below the crystal.", "Without a U, the gap in r²SCAN of a compound with moments on an open d shell can be several times too narrow."]}, "run_times": {"this_property": ["HSE06 single point (16 atoms, 36 k-points, spin-polarised): 23 s on 16 vCPUs (AMD EPYC).", "HSE06 DFPT permittivity and Born charges with their ground state (16 atoms, 36 k-points, further k-points of its own for the field's response, spin-polarised): 4.9 min on 32 vCPUs (AMD EPYC).", "Together these used 2.7 vCPU-hours."]}}